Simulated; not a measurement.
{"formula": "FrAgCu2Cl4", "space_group": "I222", "property": "Bader charges", "method": {"name": "r²SCAN+rVV10, with Bader's analysis of the density", "program": "our DFT code", "known_error": "In our tests on over 100 crystals, our DFT code's and VASP's mean charges of an element differed by 0.01 e in the median, and by about 0.3 e at most, in perchlorates, where our DFT code's match a calculation with all the electrons."}, "notes": ["A Bader charge is not an oxidation state: in a salt it's usually smaller, and in an alloy it also counts how the atoms share the space.", "Our own script averages the atoms' charges, and gives any maximum of the density on a bond between two like atoms of a non-metal or metalloid to those atoms.", "The values leave out spin–orbit coupling.", "The remaining notes are on the crystal's structure and ground state.", "Nearly all the compounds of Fr from which the hull is built are copies of like elements' compounds, so a missing competing phase is likelier than usual.", "r²SCAN binds monovalent Cu in halides too weakly against divalent Cu and the metal, by 0.3 to 0.5 eV for each Cu atom in our tests against measurement. So it makes the real CuCl, CuBr and CuI unstable, and halides with less Cu too stable.", "r²SCAN+rVV10 puts Cu's and Ag's filled d levels too high, so such a compound's gap is typically 1 to 2 eV too narrow, and can close."], "values": {"mean_charges_e": {"Fr": 0.88, "Ag": 0.57, "Cu": 0.54, "Cl": -0.63}, "mean_basin_volumes_Å3": {"Fr": 40.5, "Ag": 22.8, "Cu": 18.3, "Cl": 30.0}}, "structure": {"cell": {"a": 6.297, "b": 8.328, "c": 8.712}, "sites": [["Fr", "2a", 0, 0, 0], ["Ag", "2c", 0, 0, 0.5], ["Cu", "4j", 0, 0.5, 0.1493], ["Cl", "8k", 0.2493, 0.3306, 0.8264]], "relaxed_in": "r²SCAN+rVV10", "starting_structure": "a guess, made by putting other elements into another crystal's structure, with its cell estimated from like compounds, by learned potentials and a fit to DFT's volumes"}, "ground_state": {"method": "r²SCAN+rVV10", "program": "our DFT code", "energy_above_hull_meV_per_atom": 61, "magnetic_order": "none"}, "notes_on_the_results": {"notes": ["The basins leave out 4% of the cell, where the density is under 0.001 electrons per bohr³."]}, "run_times": {"this_property": ["Our DFT code, r²SCAN+rVV10 single point with Bader charges (8 atoms, 192 k-points): 61 s on 4 vCPUs (Intel Xeon)."]}}